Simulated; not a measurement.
{"formula": "MnAl", "space_group": "Pmma", "property": "optical response and colour of a metal", "method": {"name": "r²SCAN", "program": "dft", "known_error": "In our tests on 21 metals, its reflectance near 633 nm missed the measured one by 4 percentage points in the median, but by 19 to 28 in copper, TiN and AuAl₂, and in an earlier test by 38 in VN."}, "notes": ["The spectrum is that of independent particles, without local fields or spin–orbit coupling. The free electrons' damping isn't calculated, but taken as 0.1 eV. The transitions between bands are smeared by 0.1 eV, and their lifetimes, which would smooth peaks and dips, are left out.", "A reflectance is a flat surface's at normal incidence, and the colour is that of its mirror reflection in daylight. They and ε are means over polarisations. The film is free-standing and has that mean ε, and the sunlight is AM1.5G. The sphere is far smaller than the wavelength, and a value for a range is a mean over photon energy.", "These are the figures of the magnetic order that is given, and can change much with that order. The plasma energy and colour can be far off if the moments are false.", "The lowest plasmon is taken as the first energy at which ε₁ rises through zero with an ε₂ under 2, or under 5 if that zero is sharp. The strongest peak of energy loss can lie far higher. Over 8 eV ε₁ often grazes zero, so the plasmon can be many eV wide, and another zero could have counted. Its energy hasn't been tested against measurement.", "The remaining notes are on the crystal's structure and ground state.", "r²SCAN can give a metal moments that are too large, or that the real one lacks, and can choose the wrong order.", "r²SCAN's large moments on Mn made several metals' volumes over 5% too large in our tests."], "caution": "The crystal's structure or ground state is in some doubt; see the notes after the results.", "structure": {"cell": {"a": 4.36, "b": 2.838, "c": 4.546}, "sites": [["Mn", "2e", 0.25, 0, 0.1928], ["Al", "2f", 0.25, 0.5, 0.6932]], "relaxed_in": "r²SCAN", "starting_structure": "a calculated one from the Open Quantum Materials Database"}, "values": {"unscreened_plasma_energy_of_free_electrons_eV": 2.96, "least_unscreened_plasma_energy_over_polarisations_eV": 2.76, "polarisation_of_plasmon_and_onset": "along b", "lowest_plasmon_eV": 17.64, "interband_onset_eV": null, "reflectance_percent": {"450 nm": 50, "550 nm": 54, "633 nm": 60, "650 nm": 59}, "permittivity_at_633_nm": {"ε1": -3.9, "ε2": 24}, "interband_ε2": {"0.5 eV": 56, "0.75 eV": 36, "1 eV": 40, "1.25 eV": 37, "1.5 eV": 31, "2 eV": 23, "3 eV": 12, "5 eV": 8.6}, "plasmonic_quality_−ε1/ε2_at_633_nm": 0.16, "colour_CIELAB": {"L*": 79, "a*": 4, "b*": 5, "C*": 6}, "sunlight_absorbed_by_an_opaque_piece_percent": 42, "daylight_through_a_10_nm_film_percent": 25, "width_of_hyperbolic_range_eV": 0.0, "absorption_of_a_small_sphere_in_water_um2_per_um3": {"400 to 700 nm": 16, "700 to 1350 nm": 4.2}, "mean_interband_ε2_from_800_to_2500_nm": 38}, "ground_state": {"method": "r²SCAN", "program": "dft", "energy_above_hull_meV_per_atom": 32, "magnetic_order": "antiferromagnetic"}, "notes_on_the_results": {"notes": ["The free electrons' plasma energy is 2.96 eV (3.0 along a, 3.1 along b and 2.8 along c). The plasmon is given for light polarised along b, where the crystal conducts best. That polarisation's ε₁ first rises through zero at 0.79 eV, but with an ε₂ of 28 that is too damped to count as a plasmon. The lowest zero that is sharp, or has little loss, is the plasmon at 17.64 eV.", "For light polarised along b, the ε₂ of the transitions between bands is already over 1 at 0.3 eV, the lowest energy that is looked at, so no onset is given. A clear window, in which it stays under 1 just above the plasmon, is looked for only where the plasmon lies under 5 eV.", "At 633 nm, depending on the polarisation, it reflects 62% along a, 60% along b and 56% along c, a contrast of 6 points.", "The absorption of a small sphere of it in water has no strong, clear peak between 0.5 and 5 eV, but rises to 54 μm² per μm³ by 5 eV. The sphere's plasmon needs ε₁ near −3.5 and a small ε₂.", "From 4.71 eV to 6.09 eV, ε₁ is negative for one polarisation and positive for another, and that is the widest of several such stretches. But to count as hyperbolic it has to be larger in size than ε₂ in both, and no such range is 0.05 eV wide. Within that stretch it comes nearest at 5.72 eV, where ε is −1.3 + 8.5i along a, 0.62 + 8.0i along b and −2.1 + 9.7i along c.", "The remaining notes are on the crystal's structure and ground state.", "The crystal lies 32 meV per atom above another structure of this formula, one from the Materials Project in space group P4/mmm."]}, "run_times": {"this_property": ["r²SCAN single point with independent-particle optics (8 atoms, 768 k-points, 384-point k-mesh for the optics, 94 bands, k·p interpolation between the k-points, spin-polarised): 54 s on 16 vCPUs (AMD EPYC)."]}}